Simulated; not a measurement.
{"formula": "NiPdO3", "space_group": "Imm2", "property": "magnetic ground state among collinear orders", "method": {"name": "r²SCAN+U (U = 2.4 eV on Ni)", "program": "dft", "known_error": "On oxides and halides with a U in our tests, it told rightly whether a magnet has a net moment or is an antiferromagnet in 158 of 184, missed measured ordered moments by 0.3 μB on average, and gave an order to 10 of 11 that really have none. Its competing phases and elements may have used any of our builds. Put on one zero, their energies agreed within 0.13 meV per atom in nine of ten, but about one magnetic run in fifty ended in another state."}, "notes": ["The moments are spins alone, and a site's is that within a sphere whose radius is about 0.4 of its atom's shortest bond."], "caution": "Some of these results are doubtful; see the notes after them.", "structure": {"cell": {"a": 2.988, "b": 3.971, "c": 9.248}, "sites": [["Ni", "2a", 0, 0, 0], ["Pd", "2a", 0, 0, 0.309], ["O", "2b", 0, 0.5, 0.3548], ["O", "2b", 0, 0.5, 0.6619], ["O", "2b", 0, 0.5, 0.9554]], "relaxed_in": "r²SCAN+U (U = 2.4 eV on Ni)", "starting_structure": "a calculated one from the Alexandria database"}, "values": {"magnetic_order": "antiferromagnetic", "kind_of_order_is_decided_in_this_method": true, "net_moment_μB_per_formula_unit": 0.0, "site_moments_μB": {"Ni": [1.63, -1.63], "Pd": [0.05, -0.05]}, "list_of_orders": [{"order": "the ground state's order (spins opposed in all of the Ni–Ni pairs at 2.99 Å, all at 3.97 Å and half at 5.26 Å)", "energy_meV_per_magnetic_atom": -27}, {"order": "spins opposed in half of the Ni–Ni pairs at 2.99 Å, all at 3.97 Å and half at 5.26 Å", "energy_meV_per_magnetic_atom": -27}, {"order": "spins opposed in none of the Ni–Ni pairs at 2.99 Å, all at 3.97 Å and half at 5.26 Å", "energy_meV_per_magnetic_atom": -25}, {"order": "parallel spins", "energy_meV_per_magnetic_atom": 0}]}, "ground_state": {"method": "r²SCAN+U", "program": "dft", "energy_above_hull_meV_per_atom": 123}, "notes_on_the_results": {"notes": ["By their coarse meshes of k-points, the list's energies can be several meV off.", "The crystal lies 123 meV per atom above another structure of this formula, one built by analogy with a form of NiVO₃, in space group R-3.", "Spins are opposed in all of the Ni–Ni pairs at 2.99 Å and in all at 3.97 Å. The spins form alternating (110) layers, 2.4 Å apart. The pairs that O bridges at over 140° are Ni–O–Ni at 3.97 Å (157°), all opposed.", "This is the lowest state found from 12 collinear starts. The list's distances and energies, per Ni, are from rougher runs with fewer k-points, on the structure relaxed from parallel spins. With the two compared states relaxed and with the full k-points, this state lies 28 meV per Ni below parallel spins. The list leaves out further states, from +3.6 up.", "The electrons with a U may settle in several states, and this is the lowest that a search found in this cell.", "The crystal comes out as a metal with its U, which suits insulators: a U favours moments, and an order of charges or orbitals that would open a gap can be missed."]}}